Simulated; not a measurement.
{"formula": "YBiHgO4", "space_group": "C2/m", "property": "Bader charges", "method": {"name": "r²SCAN, with Bader's analysis of the density", "program": "our DFT code", "known_error": "In our tests on over 100 crystals, our DFT code's and VASP's mean charges of an element differed by 0.01 e in the median, and by about 0.3 e at most, in perchlorates, where our DFT code's match a calculation with all the electrons."}, "notes": ["Sites are numbered by element in the order of the structure's list, and are given only where an element's atoms differ by 0.05 e or more.", "A Bader charge is not an oxidation state: in a salt it's usually smaller, and in an alloy it also counts how the atoms share the space.", "Our own script averages the atoms' charges, and gives any maximum of the density on a bond between two like atoms of a non-metal or metalloid to those atoms.", "The values leave out spin–orbit coupling.", "The remaining notes are on the crystal's structure and ground state.", "With spin–orbit coupling a gap in r²SCAN is usually too narrow, so it needn't be nearer the real one than the gap without."], "values": {"mean_charges_e": {"Y": 2.24, "Bi": 1.97, "Hg": 0.87, "O": -1.27}, "charges_of_unlike_sites_e": {"O1": -1.34, "O2": -1.4, "O3": -1.13, "O4": -1.2}, "mean_basin_volumes_Å3": {"Y": 12.5, "Bi": 18.0, "Hg": 23.0, "O": 14.2}}, "structure": {"cell": {"a": 13.516, "b": 3.686, "c": 10.448, "beta": 122.12}, "sites": [["Y", "4i", 0.1258, 0, 0.467], ["Bi", "4i", 0.345, 0, 0.2004], ["Hg", "4i", 0.3919, 0, 0.8384], ["O", "4i", 0.0808, 0, 0.6498], ["O", "4i", 0.2667, 0, 0.3999], ["O", "4i", 0.3166, 0, 0.9575], ["O", "4i", 0.4603, 0, 0.7092]], "relaxed_in": "r²SCAN", "starting_structure": "a calculated one, made by putting other elements into a structure from the Materials Project or the Crystallography Open Database and relaxing it with the learned potential PET-OMat"}, "ground_state": {"method": "r²SCAN", "program": "our DFT code", "energy_above_hull_meV_per_atom": 39, "magnetic_order": "none"}, "notes_on_the_results": {"notes": ["The remaining notes are on the crystal's structure and ground state.", "Without spin–orbit coupling, a wide gap in r²SCAN of an oxide of Bi is typically within about 10% of the measured edge of absorption."]}, "run_times": {"this_property": ["Our DFT code, r²SCAN single point with Bader charges (14 atoms, 180 k-points): 41 s on 4 vCPUs (Intel Xeon)."]}}